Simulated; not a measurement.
{"formula": "Ba2BiSbTe5", "space_group": "Cmc2_1", "property": "orbital make-up of the electronic states", "method": {"name": "r²SCAN+rVV10, with Löwdin's projections of the states", "program": "our DFT code", "known_error": "In our tests on 61 crystals, our DFT code and VASP agreed within 0.05 eV on a centre and 1 point on a share nine times in ten, but another choice of orbitals often changes a share by 10 to 60% of itself, and typically moves a centre by 0.1 eV, or by 0.3 for an early metal's d and 0.7 for a metal's p."}, "notes": ["Our DFT code projects the states on free atoms' orbitals, made orthogonal by Löwdin's method, and our own script averages over energy, so counts and shares are approximate.", "A shell's centre is the mean energy of the middle 80% of its filled states, over all its element's atoms, and its marks are the means around their 10% and 90% points. Its count includes its share of the bonds, so a formally empty shell has one too.", "Energies are from the Fermi level, and states are counted down to −17 eV. A shell may have gaps between its marks, so its centre is a mean and needn't be a level. Weight in a distant band can pull a mark far out, and the centre too.", "Densities of states are of both spins, and are converged to about 5%, except beside narrow peaks and in dips. Those at the Fermi level are averaged over about 0.1 eV, so beside a steep edge they take in its tail.", "The rest of the states lies in shells that aren't named, such as most elements' outer s, or in no orbital, as between the atoms. Most metals' empty p shells aren't projected on, so their neighbours' counts and shares take in part of that weight.", "The empty d shell of Ba is projected on for the shares, and not for the counts.", "The d shell of Ba is wide enough to take in part of the neighbours' states, so its weight at the Fermi level can be too high.", "These states are calculated without spin–orbit coupling, which would split Ba 5p, Bi 6p, Sb 5p and Te 5p."], "caution": "The crystal's structure or ground state is in some doubt; see the notes after the results.", "structure": {"cell": {"a": 4.685, "b": 19.94, "c": 14.413}, "sites": [["Ba", "4a", 0, 0.1055, 0], ["Ba", "4a", 0, 0.1337, 0.3686], ["Bi", "4a", 0, 0.2157, 0.6548], ["Sb", "4a", 0, 0.4559, 0.2328], ["Te", "4a", 0, 0.0589, 0.6087], ["Te", "4a", 0, 0.2771, 0.012], ["Te", "4a", 0, 0.3215, 0.308], ["Te", "4a", 0, 0.3676, 0.6837], ["Te", "4a", 0, 0.4898, 0.9233]], "relaxed_in": "r²SCAN+rVV10", "starting_structure": "a calculated one from the Alexandria database"}, "values": {"filled_shells": {"Ba 5p": {"electrons_per_atom": 6.0, "centre_eV": -14.18, "lower_mark_eV": -14.4, "upper_mark_eV": -13.7}, "Bi 6s": {"electrons_per_atom": 2.0, "centre_eV": -11.77, "lower_mark_eV": -13.4, "upper_mark_eV": -5.9}, "Bi 6p": {"electrons_per_atom": 2.5, "centre_eV": null, "lower_mark_eV": null, "upper_mark_eV": -2.8}, "Sb 5s": {"electrons_per_atom": 1.9, "centre_eV": -9.55, "lower_mark_eV": -12.7, "upper_mark_eV": -2.4}, "Sb 5p": {"electrons_per_atom": 2.8, "centre_eV": null, "lower_mark_eV": null, "upper_mark_eV": -2.1}, "Te 5s": {"electrons_per_atom": 1.9, "centre_eV": -11.37, "lower_mark_eV": -13.0, "upper_mark_eV": -8.8}, "Te 5p": {"electrons_per_atom": 4.8, "centre_eV": -2.85, "lower_mark_eV": -5.1, "upper_mark_eV": -1.6}}, "states_at_the_fermi_level_per_eV_per_atom": 0.077, "mean_states_per_eV_per_atom_in_ranges_from_the_fermi_level": {"−1.5 to 0 eV": 0.15, "−0.3 to 0 eV": 0.051, "0 to 0.3 eV": 0.15, "0 to 1.5 eV": 0.51}, "shares_at_the_fermi_level_percent": {"Te 5p": 42, "Bi 6p": 19, "Sb 5p": 18, "Ba 5d": 7, "Sb 5s": 5, "Te 5s": 4, "the rest": 5}, "states_at_the_fermi_level_per_eV_per_atom_of_its_element": {"Ba 5d": 0.025, "Bi 6s": 0.001, "Bi 6p": 0.13, "Sb 5s": 0.035, "Sb 5p": 0.12, "Te 5s": 0.006, "Te 5p": 0.058}}, "ground_state": {"method": "r²SCAN+rVV10", "program": "our DFT code", "energy_above_hull_meV_per_atom": 54, "magnetic_order": "none"}, "notes_on_the_results": {"notes": ["Part of Bi 6p lies far down, among the s bands, which pull its lower mark down to −9.6 eV, and can pull its centre too, which comes out at −4.47 eV, so neither is given as a value.", "Part of Sb 5p lies far down, among the s bands, which pull its lower mark down to −9.5 eV, and can pull its centre too, which comes out at −4.40 eV, so neither is given as a value.", "Within 1.5 eV of the Fermi level the density of states, per eV and atom and averaged over about 0.1 eV, is highest (0.77) at the upper end of that range. Within 1.5 eV of the Fermi level it is lowest (0.050) at −0.20 eV.", "The remaining notes are on the crystal's structure and ground state.", "The ground state's bands, in r²SCAN+rVV10, touch or overlap only slightly, and that functional can close a real gap.", "Spin–orbit coupling takes the ground state's density of states at the Fermi level from 0.08 to 0.17 per eV per atom."]}, "run_times": {"this_property": ["Our DFT code, r²SCAN+rVV10 single point with density of states, 2 runs (18 atoms, 192 k-points, 1,125-point k-mesh for the density of states): 4.6 min each on 16 vCPUs (AMD EPYC).", "Of these, the runs added for the analysis of the shells (methods run: r²SCAN+rVV10) used 74 vCPU-minutes.", "Of these, the runs added for the analysis of the Fermi level (methods run: r²SCAN+rVV10) used 74 vCPU-minutes.", "A calculation may also rest on runs that weren't added for it."]}}